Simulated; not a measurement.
{"formula": "NaReBr6", "space_group": "C2/m", "property": "relaxed structure and formation energy", "method": {"name": "r²SCAN+rVV10", "program": "dft", "known_error": "On layered crystals in our tests, it missed measured formation enthalpies by 0.08 eV per atom and volumes by 1.9% on average. Its competing phases and elements may have used any of our builds. Put on one zero, their energies agreed within 0.13 meV per atom in nine of ten, but about one magnetic run in fifty ended in another state."}, "notes": ["The values with spin–orbit coupling rest on a further run, with no atom moved and the spins started along c. All the others leave it out.", "The hull is built from a list of measured and predicted phases of these elements, in the same method. Most of those were relaxed by a learned potential and then loosely by DFT, which in a few left the potential's cell as it was.", "In our tests the cohesive energies of 22 transition metals missed by 0.4 eV per atom on average, and a compound carries its elements' errors in proportion.", "The states at the Fermi level are averaged over about 0.1 eV.", "A label such as Br1 counts that element's sites, in the structure's order.", "The formation energy is relative to bcc Na, hcp Re and solid Br₂.", "Our list of phases has no other structure of this formula, so none was compared.", "Without a U, r²SCAN+rVV10 can turn an insulating oxide or halide with moments into a metal.", "The magnetic orders were compared without spin–orbit coupling, which is strong on Re, and can change which is lowest.", "r²SCAN+rVV10 can give a metal moments that are too large, or that the real one lacks, and can choose the wrong order."], "structure": {"cell": {"a": 6.987, "b": 10.905, "c": 6.444, "beta": 108.23}, "sites": [["Na", "2a", 0, 0, 0], ["Re", "2d", 0, 0.5, 0.5], ["Br", "4i", 0.2737, 0, 0.7246], ["Br", "8j", 0.2057, 0.3356, 0.7351]], "relaxed_in": "r²SCAN+rVV10", "before_relaxation": {"source": "a calculated one from the Open Quantum Materials Database", "space_group": "C2/m", "cell": {"a": 7.304, "b": 11.659, "c": 6.726, "beta": 110.01}, "sites": [["Na", "2a", 0, 0, 0], ["Re", "2d", 0, 0.5, 0.5], ["Br", "4i", 0.2878, 0, 0.7165], ["Br", "8j", 0.2051, 0.3461, 0.7305]]}}, "values": {"formation_energy_eV_per_atom": -0.672, "energy_above_hull_meV_per_atom": 45, "cohesive_energy_eV_per_atom": 2.92, "band_gap_eV": 0.0, "states_at_fermi_level_per_eV_per_atom": 0.46, "unenhanced_sommerfeld_coefficient_mJ_per_K2_per_mol_of_atoms": 1.09, "density_g_per_cm3": 4.9, "volume_Å3_per_atom": 29.15, "magnetic_order": "ferromagnetic", "kind_of_order_is_decided_in_this_method": true, "net_moment_μB_per_formula_unit": 2.0, "formation_energy_with_spin_orbit_eV_per_atom": -0.669, "band_gap_with_spin_orbit_eV": 0.0, "states_at_fermi_level_with_spin_orbit_per_eV_per_atom": 0.4, "dimensions_of_bonding": 2, "is_polar": false, "nearest_neighbours_Å": {"Re–Br": 2.45, "Na–Br": 2.86}, "neighbours": {"Na": "6 Br (4 at 2.86 and 2 at 2.99 Å) [NaBr₆ octahedron, angles 78 to 102°]", "Re": "6 Br (2 at 2.45 and 4 at 2.49 Å) [ReBr₆ octahedron]", "Br1": "1 Re at 2.45 Å and 1 Na at 2.99 Å", "Br2": "1 Re at 2.49 Å and 1 Na at 2.86 Å"}, "shortest_distances_of_other_pairs_Å": {"Na–Re": 3.94}, "lowest_mixture_of_other_formulas": [{"formula": "ReBr5", "space_group": "P-1", "share_of_atoms": 0.75, "formation_energy_eV_per_atom": -0.356, "structure_is_from": "OQMD"}, {"formula": "NaBr", "space_group": "Fm-3m", "share_of_atoms": 0.25, "formation_energy_eV_per_atom": -1.8, "structure_is_from": "the Materials Project"}], "energy_above_that_mixture_meV_per_atom": 45}, "notes_on_the_results": {"notes": ["DFT reaches this structure both by itself and after a learned potential has taken the relaxation's first steps. No distortion of lower symmetry was looked for, except any that an order of spins or orbitals brings, so the crystal may be unstable against one.", "Through its 6 Br, Na shares edges with 2 Re, and corners with 2 Re. Through its 6 Br, Re shares edges with 2 Na, and corners with 2 Na.", "The strongest bonds, judged by their lengths, form layers, and the shortest contact between those is Br–Br at 3.69 Å."]}, "run_times": {"relaxation_and_ground_state": ["The learned potential PET-MAD, first guess at the structure, which DFT may not use (8 atoms): 14 s on 4 vCPUs (AMD EPYC).", "r²SCAN+rVV10 single point, 3 runs (8 atoms): from 8 s (5×5×5 k-mesh, light settings) to 14 s (36 k-points, spin-polarised) on 4 vCPUs (Intel Xeon), summing to 36 s.", "r²SCAN+rVV10 single point, 13 runs (spin-polarised, light settings): from 4 s (8 atoms, 150 k-points) to 30 s (32 atoms, 48 k-points) on 16 vCPUs, summing to 2.1 min.", "r²SCAN+rVV10 relaxation, 9 runs (spin-polarised): from 9 s (8 atoms, 64 k-points, 2 steps) to 5.0 min (32 atoms, 128 k-points, 6 steps) on 16 vCPUs, summing to 9.7 min.", "r²SCAN+rVV10 single point with band energies, 3 runs (8 atoms, 8×8×8 k-mesh, spin-polarised): from 27 s (bands at 26 k-points) to 30 s (bands at 38 k-points) on 16 vCPUs (Intel Xeon), summing to 87 s.", "r²SCAN+rVV10 single point with density of states (8 atoms, 100 k-points, 800-point k-mesh for the density of states, spin-polarised): 8 s on 16 vCPUs (Intel Xeon).", "r²SCAN+rVV10+SOC single point with density of states (8 atoms, 100 k-points, 800-point k-mesh for the density of states): 44 s on 16 vCPUs (Intel Xeon).", "Together these used 3.8 vCPU-hours."]}}